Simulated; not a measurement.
{"formula": "InGaWO6", "space_group": "P-31c", "property": "electric field gradients and quadrupole couplings", "method": {"name": "r²SCAN", "program": "dft", "known_error": "In our tests on 74 crystals, 83 quadrupole couplings of various elements lay typically 10% from the measured ones, and within 25% four times in five, though small ones can be far off."}, "notes": ["The gradients are for atoms at rest. Vzz is the tensor's principal value of largest size. A coupling is the size of eQVzz/h, for the isotope's tabulated quadrupole moment Q (Stone, IAEA, INDC(NDS)-0833, 2021).", "Spin–orbit coupling is left out, which can move the gradients at and beside In and W. In our tests it moved some heavy elements' by next to nothing, and Bi's in Bi₂Se₃ by over half.", "We haven't compared a gradient at W with measurement, so the known error doesn't cover it.", "The remaining notes are on the crystal's structure and ground state.", "In a wide-gap oxide of Ti, V, Nb, Ta, Mo or W, the gap in r²SCAN is typically 0 to 15% below the measured edge of absorption, by our tests."], "caution": "Some of these results are doubtful; see the notes after them.", "structure": {"cell": {"a": 5.064, "c": 9.211}, "sites": [["In", "2b", 0, 0, 0], ["Ga", "2c", "1/3", "2/3", 0.25], ["W", "2d", "2/3", "1/3", 0.25], ["O", "12i", 0.0084, 0.3593, 0.6356]], "relaxed_in": "r²SCAN", "starting_structure": "a calculated one from the Alexandria database"}, "values": {"sites": {"In": {"Vzz_1e21_V_per_m2": -0.172, "asymmetry": 0.0, "isotope": "115In", "quadrupole_coupling_size_MHz": 3.2, "highest_NQR_line_MHz": 0.534}, "Ga": {"Vzz_1e21_V_per_m2": 0.7, "asymmetry": 0.0, "Vzz_axis": "along c", "isotope": "69Ga", "quadrupole_coupling_size_MHz": 2.9, "highest_NQR_line_MHz": 1.45}, "W": {"Vzz_1e21_V_per_m2": 10.0, "asymmetry": 0.0}, "O": {"Vzz_1e21_V_per_m2": -4.32, "asymmetry": 0.94, "isotope": "17O", "quadrupole_coupling_size_MHz": 2.68, "highest_NQR_line_MHz": 0.715}}}, "ground_state": {"method": "r²SCAN", "program": "dft", "energy_above_hull_meV_per_atom": 42, "magnetic_order": "none"}, "notes_on_the_results": {"notes": ["By Löwdin's projections, Ga's p orbital along the axis of Vzz holds 0.42 electrons, and the two across it 0.44 each on average. These counts move charge from anions to cations, so they compare only between sites with like neighbours, and to about 0.03 electron. In our tests an imbalance of under 0.2 electron followed the gradient poorly.", "Where the asymmetry is near 1, Vzz's sign and axis say little."]}, "run_times": {"this_property": ["r²SCAN single point with electric field gradients (18 atoms, 256 k-points): 19 s on 4 vCPUs (AMD EPYC).", "r²SCAN single point (18 atoms, 256 k-points): 20 s on 4 vCPUs (AMD EPYC).", "Together these used 2.6 vCPU-minutes."]}}